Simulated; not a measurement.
{"formula": "Y6Sb3TeSe2", "space_group": "C2/m", "property": "Mössbauer parameters", "of": {"nucleus": "121Sb"}, "method": {"name": "r²SCAN+rVV10", "program": "dft", "known_error": "In our tests its isomer shifts missed 16 measured ones by 0.5 mm/s on average, and its quadrupole couplings missed 83 measured ones of various elements, three of them Sb's, by 10% in the median."}, "notes": ["The parameters are for atoms at rest. Velocities are for the γ ray of 37.13 keV. The coupling is eQVzz, for the ground level's tabulated quadrupole moment Q of −543 mb (Stone, IAEA, INDC(NDS)-0833, 2021). A site's number counts its element's sites in the structure's order.", "The isomer shift is against InSb, from the density at the nucleus by a straight line that is fitted to the measured shifts of 16 sites. In our tests that line put InSb itself at +0.47 mm/s, and not at zero. How well it ranks similar crystals hasn't been tested.", "Spin–orbit coupling is left out, which can move the gradients at and beside Sb and Te. In our tests it moved some heavy elements' by next to nothing, and Bi's in Bi₂Se₃ by over half.", "Where the asymmetry is near 1, the signs and Vzz's axis say little."], "caution": "Some of these results are doubtful; see the notes after them.", "values": {"sites": {"Sb1": {"isomer_shift_mm_per_s": 1.67, "quadrupole_coupling_mm_per_s": -1.85, "Vzz_1e21_V_per_m2": 4.22, "asymmetry": 0.33, "Vzz_axis": "along a"}, "Sb2": {"isomer_shift_mm_per_s": 1.69, "quadrupole_coupling_mm_per_s": -0.99, "Vzz_1e21_V_per_m2": 2.25, "asymmetry": 0.9, "Vzz_axis": "at 72° to its shortest bond (to Y)"}}, "mean_isomer_shift_mm_per_s": 1.68}, "structure": {"cell": {"a": 18.561, "b": 4.274, "c": 8.525, "beta": 102.79}, "sites": [["Y", "4i", 0.1695, 0, 0.0787], ["Y", "4i", 0.1714, 0, 0.5926], ["Y", "4i", 0.4951, 0, 0.2407], ["Sb", "2a", 0, 0, 0], ["Sb", "4i", 0.3366, 0, 0.6678], ["Te", "2c", 0, 0, 0.5], ["Se", "4i", 0.3318, 0, 0.1653]], "relaxed_in": "r²SCAN+rVV10", "starting_structure": "a calculated one from the Alexandria database"}, "ground_state": {"method": "r²SCAN+rVV10", "program": "dft", "energy_above_hull_meV_per_atom": 21, "magnetic_order": "none"}, "notes_on_the_results": {"notes": ["At Sb2, a coarser mesh of k-points changes the quadrupole coupling by 0.06 mm/s.", "By Löwdin's projections, Sb1's valence shell holds 1.48 s and 3.99 p electrons, of which the p orbital along the axis of Vzz holds 1.33 electrons, and the two across it 1.33 each on average; Sb2's valence shell holds 1.50 s and 4.01 p electrons, of which the p orbital along the axis of Vzz holds 1.34 electrons, and the two across it 1.33 each on average. These counts move charge from anions to cations, so they compare only between sites with like neighbours, and to about 0.03 electron. In our tests an imbalance of under 0.2 electron followed the gradient poorly. In a few test crystals an s electron was worth about −19 mm/s of shift, and a p electron +1."]}, "run_times": {"this_property": ["r²SCAN+rVV10 single point with electric field gradients, 2 runs (12 atoms): 21 s (288 k-points) and 31 s (648 k-points) on 16 vCPUs (AMD EPYC).", "r²SCAN+rVV10 single point (12 atoms, 288 k-points): 29 s on 16 vCPUs (AMD EPYC).", "Together these used 22 vCPU-minutes."]}}